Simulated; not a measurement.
{"formula": "Sc5ZrZn4", "space_group": "P4/mmm", "property": "surface energy and work function", "of": {"face": "(1 1 0)", "termination": "Sc5ZrZn4, with Sc5ZrZn4 at 2.33 Å beneath it as cut"}, "method": {"name": "r²SCAN on a slab", "program": "dft", "known_error": "In our r²SCAN tests, work functions were 0.2 eV too low on average and up to 0.7 (37 faces of 16 crystals), and five elements' mean surface energies within 21% of measurement; compounds' are untested."}, "notes": ["The surface stress is rough: in our test on one face of a metal, it went from 0.8 to 1.9 N/m with the mesh and the thickness.", "The slab is bare and stoichiometric. A learned potential (PET-OMat) chose its cut and starting positions, from which r²SCAN relaxed it. A reconstruction may have been missed, and no other thickness was tried."], "structure": {"cell": {"a": 3.297, "c": 18.029}, "sites": [["Sc", "1a", 0, 0, 0], ["Sc", "2g", 0, 0, 0.1868], ["Sc", "2g", 0, 0, 0.3767], ["Zr", "1d", 0.5, 0.5, 0.5], ["Zn", "2h", 0.5, 0.5, 0.0941], ["Zn", "2h", 0.5, 0.5, 0.2808]], "relaxed_in": "r²SCAN", "starting_structure": "a calculated one from the Alexandria database", "slab": {"atoms": 50, "thickness_A": 11.7, "surface_cell": {"a": 4.66, "b": 18.03, "gamma": 90.0}}}, "values": {"surface_energy_J_per_m2": 1.39, "work_function_eV": 3.74, "tensile_surface_stress_averaged_over_directions_N_per_m": 1.1, "outer_atoms_move_out_from_slab_middle_A": {"Sc": {"least": -0.13, "greatest": 0.07}, "Zr": -0.36, "Zn": -0.07}}, "ground_state": {"method": "r²SCAN", "program": "dft", "energy_above_hull_meV_per_atom": 18, "magnetic_order": "none"}, "notes_on_the_results": {"notes": ["The cut breaks 19.0 Sc–Zn (2.87 to 2.90 Å), 11.9 Sc–Sc (3.30 Å), 9.5 Zn–Zn (3.30 Å), 4.8 Sc–Zr (3.22 Å) and 2.4 Zr–Zr (3.30 Å) bonds per nm², for the two new faces together."]}, "run_times": {"this_property": ["The learned potential PET-OMat, first guess at the structure, which DFT may not use (10 atoms): 7 s on 4 vCPUs (AMD EPYC).", "The learned potential PET-OMat, screening and relaxations of candidate slabs, 3 runs (at most 112 atoms): from 29 s (1 face) to 2.5 min (15 faces) on 16 vCPUs, summing to 3.6 min.", "r²SCAN relaxation in a fixed cell, 5 runs (cell with vacuum): from 8 s (10 atoms, 121 k-points, 3 steps) to 2.5 min (40 atoms, 22 k-points, 6 steps) on 16 vCPUs, summing to 4.2 min.", "r²SCAN single point, 6 runs: from 8 s (10 atoms, 1,156 k-points) to 50 s (40 atoms, 51 k-points, cell with vacuum) on 16 vCPUs, summing to 2.8 min.", "r²SCAN single point, 2 runs (10 atoms, 289 k-points, cell with vacuum): 66 to 67 s each on 4 vCPUs (Intel Xeon).", "Together these used 3.0 vCPU-hours.", "These runs were for 5 cuts of its faces together."]}}